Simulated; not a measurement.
{"formula": "LiGd2OsO6", "space_group": "P2_1/c", "property": "refractive index and optical absorption", "method": {"name": "r²SCAN by independent particles, moved to HSE06's gap, without excitons, local fields, phonons or spin–orbit coupling", "program": "dft", "known_error": "We have no test on magnets, and in our tests on 54 other crystals with direct gaps over 1.2 eV, it missed the refractive index measured below the gap by 3% on average."}, "notes": ["Spin–orbit coupling, which is left out, may change the gap and this spectrum.", "The onsets share the error of HSE06's gap. In our one test on a magnet of a 4d or 5d metal HSE06's gap was about 2 eV wider than the measured one, and in 44 magnetic insulators of 3d metals it missed by 0.7 eV on average.", "The remaining notes are on the crystal's structure and ground state.", "A non-collinear magnetic order, of which none was calculated, may be lower.", "With spin–orbit coupling a gap in r²SCAN is usually too narrow, so it needn't be nearer the real one than the gap without.", "The magnetic orders were compared without spin–orbit coupling, which is strong on Os, and can change which is lowest.", "r²SCAN can choose the wrong magnetic order, or give one to a crystal that really has none."], "caution": "The crystal's structure or ground state is in some doubt; see the notes after the results.", "structure": {"cell": {"a": 5.337, "b": 5.733, "c": 9.244, "beta": 124.49}, "sites": [["Li", "2a", 0, 0, 0], ["Gd", "4e", 0.2293, 0.0759, 0.7486], ["Os", "2d", 0.5, 0, 0.5], ["O", "4e", 0.1461, 0.182, 0.448], ["O", "4e", 0.2658, 0.708, 0.4409], ["O", "4e", 0.366, 0.0381, 0.2553]], "relaxed_in": "r²SCAN", "starting_structure": "a guess, made by putting other elements into another crystal's structure, and relaxing or resizing it with learned potentials"}, "values": {"refractive_index_at_long_wavelengths": 2.23, "electronic_permittivity": 4.99, "refractive_index_at_589_nm": 2.35, "refractive_index_at_589_nm_by_polarisation": {"at 3° from c": 2.28, "nearly perpendicular to the bc plane": 2.34, "along b": 2.42}, "birefringence_at_long_wavelengths": 0.091, "birefringence_at_589_nm": 0.139, "abbe_number": null, "onset_of_direct_absorption_at_1_per_μm_eV": 2.67, "onset_above_band_gap_eV": 0.05, "onset_of_direct_absorption_at_10_per_μm_eV": 2.88, "direct_absorption_at_589_nm_per_μm": 0, "efficiency_of_an_ideal_solar_cell_0.5_μm_thick_by_direct_absorption_percent": 8.5}, "ground_state": {"method": "r²SCAN", "program": "dft", "energy_above_hull_meV_per_atom": 0, "magnetic_order": "antiferromagnetic"}, "notes_on_the_results": {"notes": ["Every transition is moved up by 1.24 eV, which makes the least direct gap 2.61 eV, as in HSE06. That is also its band gap.", "The transition across r²SCAN's least direct gap is forbidden or nearly so: its Kane energy 2|p|²/m is under 0.01 eV. No transition at that point up to 3.0 eV higher has a mean Kane energy of 1 eV.", "The polarisations' onsets lie close together: their spread, from where one reaches 1 per μm to where all do, is 0.04 eV.", "Up to 10 eV, the mean ε₂, smoothed by 0.1 eV, has peaks of 2.5 at 3.0 eV, 6.2 at 4.9 eV and 2.7 at 6.8 eV.", "The mean index rises by 0.1665 from 656 to 486 nm, for an Abbe number of 8.1, which doesn't count, since the crystal absorbs at or near those wavelengths.", "Sunlight (AM1.5G) offers 4.9 mA/cm² above the band gap of 2.61 eV, of which a film 500 nm thick on a mirror, with no reflection at its front, absorbs 4.0. With only the radiative loss of a perfect absorber with that gap, a film's efficiency would be 8.5%.", "In a magnet one shift for all transitions is crude, and those within an ion's own shell, which colour many such crystals, are missing. Its magnetic order, with its orbitals, has less symmetry than the given structure, and so adds to any difference between polarisations. Domains, or warmth, would average that part out. If p, d or f levels of Os form a band edge, spin–orbit coupling mixes them, which can brighten a weak or forbidden transition, though not one that parity forbids. r²SCAN misplaces the f levels of Gd, so the transitions from or to them are unreliable.", "The remaining notes are on the crystal's structure and ground state.", "In rougher runs, whose k-points may differ, another magnetic order lies only 2.3 meV per Gd or Os atom above the one that is given, and has a gap in r²SCAN that is about 0.3 eV narrower.", "The ground state's band edges weren't searched for again with spin–orbit coupling, so its gap with that may be too wide.", "Without a U, the gap in r²SCAN of a compound with moments on an open d shell can be several times too narrow."]}, "run_times": {"this_property": ["HSE06 single point with band energies (40 atoms, 16 k-points, bands at 5 k-points, spin-polarised): 2.1 min on 32 vCPUs (Intel Xeon).", "r²SCAN single point with independent-particle optics (40 atoms, 96 k-points, 48-point k-mesh for the optics, 405 bands, k·p interpolation between the k-points, spin-polarised): 4.5 min on 16 vCPUs (Intel Xeon).", "r²SCAN single point with independent-particle optics (40 atoms, 96 k-points, 1 k-point for the optics, 166 empty bands, spin-polarised): 3.0 min on 16 vCPUs (Intel Xeon).", "Together these used 3.1 vCPU-hours."]}}